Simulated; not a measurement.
{"formula": "Gd2YNi3Al3", "space_group": "Amm2", "property": "plasma frequency and Fermi velocity", "method": {"name": "r²SCAN", "program": "The DFT code and BoltzTraP2 26.3.1", "known_error": "In our tests on 28 metals, its plasma frequencies missed the measured ones by 13% in the median and were mostly too high, most of all in the magnets Fe and FeSn, at 1.7 and 2.6 times the measured."}, "notes": ["BoltzTraP2 interpolated the bands from 2158 irreducible k-points. The sums over the Fermi surface are at 300 K, without spin–orbit coupling. The plasma frequency is Drude's, unscreened. All electrons are taken to have one mean free path λ, which isn't calculated. Correlations that make electrons heavier are left out.", "These are the figures of the magnetic order that is given, and can change much with that order.", "The remaining notes are on the crystal's structure and ground state.", "r²SCAN can choose the wrong magnetic order in a metal."], "structure": {"cell": {"a": 3.983, "b": 11.979, "c": 6.864}, "sites": [["Gd", "4d", 0, 0.2085, 0], ["Y", "2a", 0, 0, 0.3745], ["Ni", "2a", 0, 0, 0.7925], ["Ni", "4e", 0.5, 0.1675, 0.2915], ["Al", "2b", 0.5, 0, 0.0235], ["Al", "4e", 0.5, 0.1148, 0.6741]], "relaxed_in": "r²SCAN", "starting_structure": "a calculated one from the Open Quantum Materials Database"}, "values": {"plasma_frequency_eV": 2.56, "rms_fermi_velocity_1e5_m_per_s": 2.66, "resistivity_times_mean_free_path_1e-16_ohm_m2": 22.1, "lowest_plasma_frequency_eV": 2.15, "highest_plasma_frequency_eV": 3.01, "resistivity_times_mean_free_path_along_best_axis_1e-16_ohm_m2": 17.6, "resistivity_times_mean_free_path_along_worst_axis_1e-16_ohm_m2": 29.8}, "ground_state": {"method": "r²SCAN", "program": "dft", "energy_above_hull_meV_per_atom": 6, "magnetic_order": "antiferromagnetic"}, "notes_on_the_results": {"notes": ["The plasma frequency is 3.01 eV along a, 2.45 along b and 2.15 along c, with a root mean square of 2.56. On their own k-mesh, these sums have 0.64 states per eV and atom at the Fermi level.", "The resistivity times λ is 17.6 × 10⁻¹⁶ Ω m² along a, 21.9 along b and 29.8 along c, with a harmonic mean of 22.1."]}, "run_times": {"this_property": ["r²SCAN single point with band energies, 17 runs (18 atoms, 300 k-points, spin-polarised): from 73 s (bands at 48 k-points) to 4.4 min (bands at 320 k-points) on 16 vCPUs, summing to 36 min.", "BoltzTraP2, band interpolation and Boltzmann transport, 5 runs (18 atoms, 20 bands): from 4 s (48 irreducible k-points) to 42 s (2,158 irreducible k-points) on 4 vCPUs (AMD EPYC), summing to 70 s.", "Together these used 9.8 vCPU-hours."]}}